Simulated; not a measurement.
{"material": "amorphous Zr₇₃Hf₂₇ oxynitride with 26% N", "family": "amorphous high-κ oxides", "design": {"base": "Zr", "second": "Hf", "second_percent": 27, "third": null, "third_percent": 0, "fourth": null, "fourth_percent": 0, "nitrogen": 26}, "nominal_atomic_percent": {"Hf": 9.75, "N": 16.61, "O": 47.28, "Zr": 26.35}, "method": "The learned potential PET-MAD-S 1.6 cooled 6 melts of about 98 atoms (starting temperature 4300 to 4500 K) at 94 to 870 K/ps, with its pressure corrected to DFT's, to 45% of their starting temperature, and then to 300 K in a few ps. r²SCAN+rVV10 then relaxed each glass's atoms and volume at 0 K. Springs kept the hot anions from pairing. So fast a quench leaves more disorder than a real glass has, and the composition may really crystallise or unmix. VASP then calculated the cells in r²SCAN+rVV10 at one k-point, without spin. A cell counts as relaxed if no force is over 0.15 eV/Å. A learned potential proposes how the ions follow a strain or a field, and directions in which it slides are pinned. That can leave one cell's modulus a fifth too high. The moduli are Voigt's averages, an upper bound. Neighbours are counted within 1.32 times the cation's usual distance to its three nearest anions, and their means are over the cations. The mean bond length averages each kind of bond's median. The formation energy is from the elements' crystals and molecules, whose runs had their own cutoff and k-meshes, with no correction. The electrons' responses are plain r²SCAN's. The spectrum is of independent electrons on a finer mesh, with the empty bands raised by HSE06's shift. Tauc's line is fitted where α is 30,000 to 200,000 per cm, and no gap is given where it ends well below the cells' lowest transitions. The index is at 633 nm, from ε∞ in a finite field, with that spectrum's dispersion.", "check_against_measurements": {"summary": "Against measurements on dense films and bulk glasses of oxides and oxynitrides, this method's mean error, and its root-mean-square error in a change, were: density 1% low and 5% (45 cases); Young's modulus 18% low and 21% (29 cases); index 1% high and 3% (34 cases); dielectric constant κ 3% low and 37% (76 cases); Tauc gap 13% low and 23% (31 cases, and 1 with no value). Over amorphous materials of all sorts, they were 1% high and 2% for 50 bond lengths, and 1% high and 13% for 53 coordination numbers. No formation energy or thermal conductivity was compared.", "properties": {"density": {"bar": "met", "least_change_taken_as_resolved": "12%"}, "Young's modulus": {"bar": "missed, with an error in a change of 21% (23% among films), against a bar of 11% and 64% for predicting no change", "least_change_taken_as_resolved": "26%"}, "refractive index": {"bar": "missed, with an error in a change of 4.1% among films, against a bar of 3.5% and 19% for predicting no change", "least_change_taken_as_resolved": "7%"}, "dielectric constant κ": {"bar": "missed, with an error in a change of 37% (45% among films), against a bar of 15% and 90% for predicting no change", "least_change_taken_as_resolved": "57%"}, "Tauc gap": {"bar": "missed, with an error in a change of 23%, against a bar of 9% and 39% for predicting no change", "least_change_taken_as_resolved": "26%"}, "mean bond length": {"bar": "missed, with an error in a change of 2.7% among films, against a bar of 2% and 22% for predicting no change", "least_change_taken_as_resolved": "4%"}, "mean coordination number": {"bar": "missed, with an error in a change of 13% (15% among films), against a bar of 10% and 69% for predicting no change", "least_change_taken_as_resolved": "17%"}}}, "known_limit": "In the comparison with measurements, five of nine films with much La or Zr had a calculated κ of 1.6 to 1.8 times the measured one, though two of LaLuO₃ had a third too little. So a rise in κ that comes from adding either may not be real.", "density_g_per_cm3": {"mean": 6.688, "standard_error": 0.101, "cells": 6}, "youngs_modulus_gpa": {"mean": 144.367, "standard_error": 7.633, "cells": 6}, "refractive_index": {"mean": 2.374, "standard_error": 0.015, "cells": 4}, "static_dielectric_constant": {"mean": 25.762, "standard_error": 1.488, "cells": 4}, "tauc_gap_ev": {"mean": 3.485, "standard_error": 0.053, "cells": 4}, "mean_coordination": {"mean": 6.188, "standard_error": 0.098, "cells": 6}, "mean_bond_length_angstrom": {"mean": 2.144, "standard_error": 0.007, "cells": 6}, "formation_energy_ev_per_atom": {"mean": -3.101, "standard_error": 0.007, "cells": 6}, "reuss_lower_bound_on_youngs_modulus_gpa": 123.273, "neighbours": {"Hf": {"N": {"number": 1.895, "median_distance_angstrom": 2.134}, "O": {"number": 4.123, "median_distance_angstrom": 2.113}}, "N": {"Hf": {"number": 1.102, "median_distance_angstrom": 2.134}, "Zr": {"number": 2.755, "median_distance_angstrom": 2.15}}, "O": {"Hf": {"number": 0.842, "median_distance_angstrom": 2.113}, "Zr": {"number": 2.527, "median_distance_angstrom": 2.154}}, "Zr": {"N": {"number": 1.731, "median_distance_angstrom": 2.15}, "O": {"number": 4.519, "median_distance_angstrom": 2.154}}}, "spectrum": {"note": "Near and below the gap it includes the defect states that so fast a quench leaves.", "photon_energy_ev": [2.5, 3.0, 3.5, 4.0, 4.5, 5.0, 5.5, 6.0, 6.5], "epsilon_2": [0.0, 0.0, 0.066, 0.504, 1.558, 2.99, 4.212, 5.031, 5.688]}, "notes_on_the_results": {"remarks": ["3 of the 6 melts showed Bragg peaks at first, and ended amorphous only when cooled again, faster.", "HSE06's highest filled and lowest empty levels at Γ, which may be a defect's, lie 3.75, 3.40, 3.10, 3.64 eV apart in the cells. It puts the six levels on each side of the gap 0.86 eV further apart, on average, than r²SCAN does.", "Tauc's line is fitted to the cells' mean r²SCAN spectrum of independent electrons, raised by that much, where α is 30,000 to 200,000 cm⁻¹. α first reaches 10,000 cm⁻¹ at 3.70 eV and 100,000 cm⁻¹ at 4.40 eV.", "The cells' own indices are 2.330, 2.394, 2.387, 2.383, and those cells' mean density is 6.576 g/cm³."]}, "run_times": ["melt and quench on the learned potential PET-MAD-S 1.6 (with VASP's single points, to correct its pressure), 6 runs (97 to 105 atoms): 6,334 to 11,297 s each on 4 vCPUs (AMD EPYC).", "r²SCAN+rVV10 relaxation in VASP, 6 runs (97 to 105 atoms): 307 to 902 s each on 16 vCPUs (AMD EPYC, Intel Xeon).", "r²SCAN response to a field in VASP, 4 runs (97 atoms): 846 to 2,171 s each on 16 vCPUs (AMD EPYC, Intel Xeon).", "r²SCAN+rVV10 force constants in VASP, 4 runs (97 atoms): 400 to 903 s each on 16 vCPUs (AMD EPYC, Intel Xeon).", "r²SCAN+rVV10 elastic constants in VASP, 6 runs (97 to 105 atoms): 472 to 1,446 s each on 16 vCPUs (AMD EPYC, Intel Xeon).", "HSE06 levels in VASP, 4 runs (97 atoms): 194 to 308 s each on 16 vCPUs (AMD EPYC, Intel Xeon).", "r²SCAN optical spectrum in VASP, 4 runs (97 atoms): 423 to 1,314 s each on 16 vCPUs (AMD EPYC, Intel Xeon)."]}